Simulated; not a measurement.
{"formula": "Gd", "space_group": "Cmme", "property": "Mössbauer parameters", "of": {"nucleus": "155Gd"}, "method": {"name": "r²SCAN", "program": "dft", "known_error": "In our tests its isomer shifts missed 17 measured ones by 0.02 mm/s on average, of a range of 0.7."}, "notes": ["The parameters are for atoms at rest. Velocities are for the γ ray of 86.5 keV. The coupling is eQVzz, for the ground level's tabulated quadrupole moment Q of +1270 mb (Stone, IAEA, INDC(NDS)-0833, 2021).", "The isomer shift is against a source in SmPd₃, from the density at the nucleus by a straight line that is fitted to the measured shifts of 17 sites. Thirteen of those sites are in closely related silicides, and none is in an oxide. In our tests on three metals, Vzz was 0.4 to 1.6 times the measured one.", "Spin–orbit coupling is left out, which can move the gradients at and beside Gd. In our tests it moved some heavy elements' by next to nothing, and Bi's in Bi₂Se₃ by over half.", "The gradients are those of the magnetic state, whose order, uneven filling of the orbitals or slight distortion can give a site a gradient or an asymmetry that the structure's symmetry forbids.", "Where the asymmetry is near 1, the signs and Vzz's axis say little.", "The remaining notes are on the crystal's structure and ground state.", "r²SCAN can choose the wrong magnetic order in a metal."], "values": {"sites": {"Gd": {"isomer_shift_mm_per_s": 0.07, "quadrupole_coupling_mm_per_s": 2.42, "Vzz_1e21_V_per_m2": 5.49, "asymmetry": 0.83, "Vzz_axis": "along c"}}}, "structure": {"cell": {"a": 3.778, "b": 6.05, "c": 5.962}, "sites": [["Gd", "4g", 0, 0.25, 0.2442]], "relaxed_in": "r²SCAN", "starting_structure": "a calculated one from the Materials Project"}, "ground_state": {"method": "r²SCAN", "program": "dft", "energy_above_hull_meV_per_atom": 96, "magnetic_order": "antiferromagnetic"}, "notes_on_the_results": {"notes": ["No hyperfine field is given, since in our tests at Eu and Gd its contact part was 3 to 8 times the whole measured field.", "The remaining notes are on the crystal's structure and ground state.", "The crystal's relaxation began in space group Im-3m with 1 atom in the primitive cell, and didn't keep that symmetry.", "Another structure of this formula, a measured one (COD 9010991) in space group P6_3/mmc, lies 96 meV per atom below the crystal."]}, "run_times": {"this_property": ["r²SCAN single point with electric field gradients, 2 runs (4 atoms, spin-polarised): 28 s (3,000 k-points) and 1.8 min (8,192 k-points) on 16 vCPUs (AMD EPYC)."]}}